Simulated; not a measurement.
{"formula": "InAl2P3", "space_group": "Cc", "property": "relaxed structure and formation energy", "method": {"name": "r²SCAN", "program": "dft", "known_error": "On compounds other than oxides and halides in our tests, it missed measured formation enthalpies by 0.06 eV per atom and volumes by 1.6% on average. Its competing phases and elements may have used any of our builds. Put on one zero, their energies agreed within 0.13 meV per atom in nine of ten, but about one magnetic run in fifty ended in another state."}, "notes": ["A learned potential took the relaxation's first steps, and DFT finished it. No distortion of lower symmetry was looked for, except any that an order of spins or orbitals brings, so the crystal may be unstable against one.", "The hull is built from a list of measured and predicted phases of these elements, in the same method. Most of those were relaxed by a learned potential and then loosely by DFT, which in a few left the potential's cell as it was.", "A label such as Al1 counts that element's sites, in the structure's order.", "Our list of phases has no other structure of this formula, so none was compared.", "The gap in r²SCAN is typically 20 to 30% too narrow, by our tests."], "values": {"formation_energy_eV_per_atom": -0.62, "energy_above_hull_meV_per_atom": 3, "cohesive_energy_eV_per_atom": 3.91, "band_gap_eV": 1.96, "gap_is_direct": false, "least_direct_gap_eV": 2.15, "density_g_per_cm3": 3.28, "volume_Å3_per_atom": 22.1, "magnetic_order": "none", "dimensions_of_bonding": 3, "is_polar": true, "nearest_neighbours_Å": {"Al–P": 2.36, "In–P": 2.53}, "neighbours": {"In": "4 P (1 at 2.53 and 3 at 2.55 Å) [InP₄ tetrahedron]", "Al1": "4 P (1 at 2.36 and 3 at 2.38 Å) [AlP₄ tetrahedron, angles 105 to 112°]", "Al2": "4 P (1 at 2.36, 1 at 2.38 and 2 at 2.39 Å) [AlP₄ tetrahedron]", "P1": "3 Al at 2.38 Å and 1 In at 2.55 Å", "P2": "3 Al (1 at 2.38 and 2 at 2.39 Å) and 1 In at 2.55 Å", "P3": "2 Al at 2.36 Å and 2 In at 2.53 and 2.55 Å"}, "shortest_distances_of_other_pairs_Å": {"Al–Al": 3.92, "In–Al": 3.93}, "lowest_mixture_of_other_formulas": [{"formula": "AlP", "space_group": "F-43m", "share_of_atoms": 0.667, "formation_energy_eV_per_atom": -0.746, "structure_is_from": "the Materials Project"}, {"formula": "InP", "space_group": "F-43m", "share_of_atoms": 0.333, "formation_energy_eV_per_atom": -0.378, "structure_is_from": "the Materials Project"}], "energy_above_that_mixture_meV_per_atom": 3}, "structure": {"cell": {"a": 6.87, "b": 11.917, "c": 6.865, "beta": 109.34}, "sites": [["In", "4a", 0, 0.0863, 0], ["Al", "4a", 0.0002, 0.4172, 1], ["Al", "4a", 0.0007, 0.2535, 0.5006], ["P", "4a", 0.1067, 0.4179, 0.3672], ["P", "4a", 0.1331, 0.2609, 0.869], ["P", "4a", 0.137, 0.093, 0.3906]], "relaxed_in": "r²SCAN", "before_relaxation": {"source": "a calculated one from the Alexandria database", "space_group": "Cc", "cell": {"a": 6.909, "b": 11.985, "c": 6.902, "beta": 109.35}, "sites": [["In", "4a", 0, 0.0866, 0], ["Al", "4a", 0.0002, 0.4173, 0.9998], ["Al", "4a", 0.0006, 0.2536, 0.5003], ["P", "4a", 0.1061, 0.4178, 0.3668], ["P", "4a", 0.1333, 0.2613, 0.8685], ["P", "4a", 0.1373, 0.0932, 0.3911]]}}, "notes_on_the_results": {"notes": ["Through its 4 P, In shares corners with 2 In (In–P–In 104°) and 10 Al. Through its 4 P, each Al shares corners with 5 In and 7 Al (Al–P–Al 111 to 115°).", "The formation energy is relative to tetragonal In, fcc Al and black P (measured enthalpies usually start from red P or else from white P, which lies higher).", "The relaxed crystal is itself among the listed phases, one from Alexandria.", "No moments survive from a start with parallel spins.", "The band gap is indirect, from Γ to the zone-boundary point k = (0, 1, 0). The least direct gap lies at the zone-boundary point k = (0, 1, 0). Here k is in the reciprocal axes of the conventional cell."]}, "run_times": {"relaxation_and_ground_state": ["The learned potential PET-MAD, first guess at the structure, which DFT may not use (12 atoms): 12 s on 4 vCPUs (AMD EPYC).", "r²SCAN single point (12 atoms, 36 k-points, spin-polarised): 6 s on 16 vCPUs (Intel Xeon).", "r²SCAN single point (12 atoms, 160 k-points): 28 s on 4 vCPUs (Intel Xeon Platinum 8375C).", "r²SCAN relaxation (12 atoms, 36 k-points, 4 steps): 12 s on 4 vCPUs (AMD EPYC 9R45).", "r²SCAN single point with band energies, 2 runs (12 atoms, 36 k-points): 17 s (bands at 68 k-points) and 19 s (bands at 10 k-points) on 4 vCPUs (AMD EPYC).", "Together these used 7.5 vCPU-minutes."]}}